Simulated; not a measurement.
{"formula": "YInTe3", "space_group": "Ama2", "property": "shifts of the vibrations at Γ with pressure", "method": {"name": "harmonic modes at Γ, from force constants by displacements in r²SCAN+rVV10, in cells with 2% less and more volume, with the shape and atoms relaxed", "program": "The DFT code, with our own scripts for the modes and their slopes", "known_error": "In our tests on 14 insulators without moments, half of 62 measured slopes, all under 10 cm⁻¹ per GPa, were met within 0.4, and nine in ten within 1.1."}, "notes": ["A Grüneisen parameter is −d ln ν/d ln V, and a slope is that times the frequency over the bulk modulus, both at zero pressure and 0 K.", "Under 50 cm⁻¹ neither a Grüneisen parameter nor a slope counts as a value, since a small error in the forces can change them much.", "In our tests, two codes' Grüneisen parameters differed by up to 0.15 for lines above 170 cm⁻¹, and mostly by up to 0.4 for those from 90 to 150, and none under 90 was compared. For a line near 90 cm⁻¹ that pressure softens fast, they were −5.9 and −4.4.", "Polar modes are taken at their transverse frequencies.", "Wavevectors q are in the reciprocal axes of the conventional cell. After ≡ comes the shortest equivalent one.", "The values leave out spin–orbit coupling.", "The remaining notes are on the crystal's structure and ground state.", "Without spin–orbit coupling, a narrow gap in r²SCAN+rVV10 of a compound of Sb, Te, Hg or Tl can be too wide as well as too narrow.", "With spin–orbit coupling a gap in r²SCAN+rVV10 is usually too narrow, so it needn't be nearer the real one than the gap without."], "caution": "Some of these results are doubtful; see the notes after them.", "values": {"highest_mode_slope_cm-1_per_GPa": 4.4, "highest_mode_gruneisen_parameter": 0.35, "least_gruneisen_parameter_of_modes_from_50_cm-1": 0.2, "modes": [{"frequency_cm-1": 27, "symmetry": "A2", "allowed_in": "Raman", "gruneisen_parameter": null, "slope_cm-1_per_GPa": null, "kinetic_energy_and_motion": "Te 67%, Y 22%"}, {"frequency_cm-1": 31, "symmetry": "B2", "allowed_in": "Raman and infrared", "gruneisen_parameter": null, "slope_cm-1_per_GPa": null, "kinetic_energy_and_motion": "Te 66%, In 29%"}, {"frequency_cm-1": 39, "symmetry": "A1", "allowed_in": "Raman and infrared", "gruneisen_parameter": null, "slope_cm-1_per_GPa": null, "kinetic_energy_and_motion": "Te 56%, In 43%"}, {"frequency_cm-1": 42, "symmetry": "B1", "allowed_in": "Raman and infrared", "gruneisen_parameter": null, "slope_cm-1_per_GPa": null, "kinetic_energy_and_motion": "Te 57%, In 31%"}, {"frequency_cm-1": 43, "symmetry": "A2", "allowed_in": "Raman", "gruneisen_parameter": null, "slope_cm-1_per_GPa": null, "kinetic_energy_and_motion": "Te 50%, In 43%"}, {"frequency_cm-1": 45, "symmetry": "B2", "allowed_in": "Raman and infrared", "gruneisen_parameter": null, "slope_cm-1_per_GPa": null, "kinetic_energy_and_motion": "Te 58%, In 25%, Y 17%"}, {"frequency_cm-1": 50, "symmetry": "A1", "allowed_in": "Raman and infrared", "gruneisen_parameter": null, "slope_cm-1_per_GPa": null, "kinetic_energy_and_motion": "Te 83%"}, {"frequency_cm-1": 71, "symmetry": "B2", "allowed_in": "Raman and infrared", "gruneisen_parameter": 0.4, "slope_cm-1_per_GPa": 1.8, "kinetic_energy_and_motion": "Te 89%"}, {"frequency_cm-1": 74, "symmetry": "A1", "allowed_in": "Raman and infrared", "gruneisen_parameter": 1.1, "slope_cm-1_per_GPa": 5.2, "kinetic_energy_and_motion": "Te 62%, Y 30%"}, {"frequency_cm-1": 84, "symmetry": "B1", "allowed_in": "Raman and infrared", "gruneisen_parameter": 0.2, "slope_cm-1_per_GPa": 1.1, "kinetic_energy_and_motion": "Te 98%"}, {"frequency_cm-1": 85, "symmetry": "A2", "allowed_in": "Raman", "gruneisen_parameter": 0.3, "slope_cm-1_per_GPa": 1.6, "kinetic_energy_and_motion": "Te 99%"}, {"frequency_cm-1": 101, "symmetry": "A1", "allowed_in": "Raman and infrared", "gruneisen_parameter": 0.9, "slope_cm-1_per_GPa": 6.1, "kinetic_energy_and_motion": "Te 83%"}, {"frequency_cm-1": 111, "symmetry": "A1", "allowed_in": "Raman and infrared", "gruneisen_parameter": 0.2, "slope_cm-1_per_GPa": 1.2, "kinetic_energy_and_motion": "Te 79%, Y 15%"}, {"frequency_cm-1": 115, "symmetry": "B2", "allowed_in": "Raman and infrared", "gruneisen_parameter": 0.2, "slope_cm-1_per_GPa": 1.3, "kinetic_energy_and_motion": "Te 84%"}, {"frequency_cm-1": 126, "symmetry": "B2", "allowed_in": "Raman and infrared", "gruneisen_parameter": 0.6, "slope_cm-1_per_GPa": 5.0, "kinetic_energy_and_motion": "Te 89%"}, {"frequency_cm-1": 137, "symmetry": "B1", "allowed_in": "Raman and infrared", "gruneisen_parameter": 0.3, "slope_cm-1_per_GPa": 2.5, "kinetic_energy_and_motion": "Y 70%, Te 29%"}, {"frequency_cm-1": 138, "symmetry": "A2", "allowed_in": "Raman", "gruneisen_parameter": 0.3, "slope_cm-1_per_GPa": 2.8, "kinetic_energy_and_motion": "Y 70%, Te 30%"}, {"frequency_cm-1": 142, "symmetry": "B2", "allowed_in": "Raman and infrared", "gruneisen_parameter": 0.4, "slope_cm-1_per_GPa": 3.6, "kinetic_energy_and_motion": "In 37%, Te 34%, Y 29%; stretches In–Te"}, {"frequency_cm-1": 148, "symmetry": "A1", "allowed_in": "Raman and infrared", "gruneisen_parameter": 0.6, "slope_cm-1_per_GPa": 6.1, "kinetic_energy_and_motion": "Te 52%, In 24%, Y 24%"}, {"frequency_cm-1": 149, "symmetry": "B1", "allowed_in": "Raman and infrared", "gruneisen_parameter": 0.4, "slope_cm-1_per_GPa": 4.2, "kinetic_energy_and_motion": "Te 51%, In 49%; stretches In–Te"}, {"frequency_cm-1": 153, "symmetry": "A2", "allowed_in": "Raman", "gruneisen_parameter": 0.7, "slope_cm-1_per_GPa": 7.3, "kinetic_energy_and_motion": "Te 54%, In 46%; stretches In–Te"}, {"frequency_cm-1": 157, "symmetry": "B2", "allowed_in": "Raman and infrared", "gruneisen_parameter": 0.2, "slope_cm-1_per_GPa": 2.3, "kinetic_energy_and_motion": "Y 48%, Te 43%"}, {"frequency_cm-1": 158, "symmetry": "A1", "allowed_in": "Raman and infrared", "gruneisen_parameter": 0.4, "slope_cm-1_per_GPa": 4.3, "kinetic_energy_and_motion": "Te 52%, Y 33%"}, {"frequency_cm-1": 183, "symmetry": "B2", "allowed_in": "Raman and infrared", "gruneisen_parameter": 0.33, "slope_cm-1_per_GPa": 4.1, "kinetic_energy_and_motion": "Te 38%, Y 38%, In 24%; stretches In–Te"}, {"frequency_cm-1": 186, "symmetry": "A1", "allowed_in": "Raman and infrared", "gruneisen_parameter": 0.31, "slope_cm-1_per_GPa": 3.9, "kinetic_energy_and_motion": "In 49%, Te 42%; stretches In–Te"}, {"frequency_cm-1": 187, "symmetry": "A1", "allowed_in": "Raman and infrared", "gruneisen_parameter": 0.52, "slope_cm-1_per_GPa": 6.5, "kinetic_energy_and_motion": "Y 51%, Te 26%, In 23%"}, {"frequency_cm-1": 189, "symmetry": "B2", "allowed_in": "Raman and infrared", "gruneisen_parameter": 0.35, "slope_cm-1_per_GPa": 4.4, "kinetic_energy_and_motion": "In 43%, Te 33%, Y 24%; stretches In–Te"}], "bulk_modulus_GPa": 15, "percent_change_of_axes_for_1_percent_of_volume": {"a": 0.09, "b": 0.72, "c": 0.19}}, "structure": {"cell": {"a": 4.418, "b": 23.582, "c": 7.241}, "sites": [["Y", "4b", 0.25, 0.1684, 0], ["In", "4b", 0.25, 0.3759, 0.0702], ["Te", "4b", 0.25, 0.0679, 0.7297], ["Te", "4b", 0.25, 0.2709, 0.2661], ["Te", "4b", 0.25, 0.3966, 0.6966]], "relaxed_in": "r²SCAN+rVV10", "starting_structure": "a calculated one from the Alexandria database"}, "ground_state": {"method": "r²SCAN+rVV10", "program": "dft", "energy_above_hull_meV_per_atom": 41, "magnetic_order": "none"}, "notes_on_the_results": {"notes": ["Its harmonic spectrum, by frozen waves, has a mode of 9i cm⁻¹ at the zone-boundary point q = (0, 0, 1) ≡ (0, 1, 0), so the crystal may distort at 0 K, and all of this is for the undistorted structure."]}, "run_times": {"this_property": ["r²SCAN+rVV10 relaxation in a fixed cell, 6 runs (10 atoms, 112 k-points): from 13 s (1 step) to 43 s (5 steps) on 16 vCPUs (AMD EPYC), summing to 3.0 min.", "r²SCAN+rVV10 finite-difference Γ-point phonons with their ground state, 4 runs (10 atoms): from 3.4 min (60 k-points) to 13 min (297 k-points) on 16 vCPUs (Intel Xeon), summing to 34 min.", "Together these used 9.9 vCPU-hours."]}}